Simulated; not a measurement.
{"property": "hyperfine couplings of a paramagnetic defect, as ESR and ENDOR would see them", "host": "silicon", "formula": "Si", "defect": "Sn on a site of Si next to an interstitial Fe", "symbol": "Sn_Si–Fe_i", "charge": 1, "spin_S": "3/2", "method": "Every coupling is calculated by DFT, and not measured, in the plane-wave PAW program VASP 6.6.1 (a patched build), with the tensors as in Szász, Hornos, Marsman and Gali (Phys. Rev. B 88, 075202). Each is under its method's name: the screened hybrid HSE06; DD-PBE0, an unscreened hybrid with a share of 1/ε∞ = 0.089 of exact exchange (with ε∞ from HSE06 in our DFT code); the meta-GGA r²SCAN; or the GGA PBEsol. With less exact exchange a trapped carrier tends to spread further. The cell has 216 sites, on r²SCAN's lattice from our DFT code, with the Γ point alone, a cutoff of 400 eV and the PAW files Fe_pv, Si_GW and Sn_d_GW. The starting structure and the spin came from an earlier search over sites, shapes and spins, in r²SCAN and HSE06 in our DFT code. HSE06 relaxed it at that spin, aiming at forces under 0.05 eV/Å. Each method was then made self-consistent at that one structure and spin, from HSE06's orbitals. To show the one k-point's error, which is probably smaller in the hybrids, PBEsol was also run on a 2×2×2 Monkhorst–Pack mesh. The contact term includes VASP's perturbative term for the core's polarisation at Fe, which VASP finds with a GGA's potential in every method. It leaves out the frozen core's polarisation at Si and Sn. No zero-field splitting is given, since this method can't give one for spins on heavier atoms or on separate anions. The calculation is scalar-relativistic, with no spin–orbit coupling, and so has no g shift and no orbital term. It has no vibrations either. Nuclear spins, moments and abundances are from EasySpin's table, after Stone (IAEA INDC(NDS)-0658 and 0650).", "lab_check": "For transition-metal guests' own nuclei, the method missed its check against 28 measured couplings: HSE06's median error in a coupling's size was 39%, with 8 within 30%. DD-PBE0's was 39%, r²SCAN's 51% and PBEsol's 48%. Even the 16 d³ and d⁵ ions of V to Fe, which have little orbital moment, were all too small in size in HSE06, by 30 to 57%. The 5 d⁷ and d⁸ ions of Co, Ni and Cu, whose orbital term is left out, were all too large, by 15 to 216%. For nuclei other than transition-metal guests' own, the method passed its check against 73 measured couplings of 45 centres: HSE06's median error in a coupling's size was 7%, with 65 within 30%. DD-PBE0's was 7%, r²SCAN's 10% and PBEsol's 19%. HSE06's median error in 16 measured quadrupole couplings' sizes was 8%, and 58 of 71 centres had the point group of their source's model. Signs weren't checked, and many of the measured values were read from abstracts or from others' tables. Another 8 measured centres have no finished calculation.", "known_error": "In tests in HSE06 on a few centres, the largest coupling of the atom with the most spin changed by up to 7% in a cell twice as large (5 centres, in SiC, AlN, Si₃N₄ and HfO₂), by up to 3% with a higher cutoff and finer grids (9 centres), and by under 1% when relaxed further (10). In the first two of those tests, weaker couplings changed by up to 11% and 6%. All of those were at the Γ point. For five more centres in smaller cells of InGaZnO₄, In₂O₃ and ZnO, three of them at a mean-value point, the higher cutoff and finer grids changed none by over 4%. In narrower gaps the spin reaches further, and the errors are larger: for Se⁺ in Si, in PBEsol, 512 sites on a mesh changed the nearest Si's coupling by about 20%, and a weaker one by over a factor of two. Each PAW file was tested on a few small radicals or free ions, against all-electron X2C in PySCF in the same functional, with the coupling's operator by our own code. Each isotope below has VASP's error in a for the worst test with s-like spin, and for the worst with pure p or d spin, whose a comes from polarisation alone, where there was such a test. Those errors are percentages of the all-electron HSE06 value, and a positive one lies on the side away from zero. With p or d spin, much of r²SCAN's and PBEsol's difference from HSE06 in a is this error in the core's treatment, so b and the atoms' spins compare the functionals more fairly. The field gradients weren't tested in that way. Quadrupole couplings of B, Zn, Ga, Ge and In may be somewhat off. Searching 61 defects again, with three times the random moves, found a lower state at 7 of their 183 stable charges (4%).", "definitions": "Couplings are for H = S·A·I, with the state's whole spin S, and include the sign of the isotope's magnetic moment. The isotropic part a is the contact term. The axial part b is half of the dipolar principal value of largest size, so an axial tensor has a + 2b along its axis and a − b across it. At g = 2, 28.0 MHz splits a line by 1 mT. Vzz is the electric field gradient's principal value of largest size, and η is |Vxx − Vyy|/|Vzz|. In the methods other than HSE06, b and Vzz are from the principal values whose axes lie nearest to HSE06's. An atom's spin is the net spin, in electrons, of all the space that is nearer to it than to any other atom, so a vacancy's is shared among its neighbours. The parts by angular momentum are those within its PAW sphere, which misses much of a diffuse orbital and can take in some of a neighbour's. Places are in Å from the defect's middle. They and the axes are in the Cartesian frame of the primitive cell below. A small v is a vacancy.", "notes": ["Spin lies in the d shell of Fe. Except in high-spin d⁵ and octahedral d³, the missing orbital term can change its couplings by up to a factor of three, or even their sign."], "structure_in_HSE06": {"in_words": "One Fe lies between the sites, with 9 Si at 2.42 to 2.79 Å and 1 Sn at 2.76 Å. One Sn lies on a 4-fold site of Si, with 4 Si at 2.53 to 2.61 Å and 1 Fe at 2.76 Å. Those two atoms are 2.76 Å apart.", "atoms_as_element_x_y_z_spin": ["Fe 0.00 0.00 1.38 2.77", "Sn 0.00 0.00 -1.38 0.04", "Si -1.38 -1.38 2.80 0.04", "Si 1.38 1.38 2.80 0.04", "Si -1.51 1.51 0.12 0.02", "Si 1.51 -1.51 0.12 0.02", "Si -1.48 -1.48 -2.80 0.00", "Si 1.48 1.48 -2.80 0.00", "Si -2.78 0.01 1.42 -0.01", "Si 0.01 -2.78 1.42 -0.01", "Si -0.01 2.78 1.42 -0.01", "Si 2.78 -0.01 1.42 -0.01", "Si 0.00 0.00 4.17 -0.02"]}, "spin_on_all_atoms_by_element": {"HSE06": {"Fe": 2.77, "Si": 0.18, "Sn": 0.04}, "DD-PBE0": {"Fe": 2.53, "Si": 0.41, "Sn": 0.06}, "r²SCAN": {"Fe": 2.57, "Si": 0.37, "Sn": 0.06}, "PBEsol": {"Fe": 2.14, "Si": 0.81, "Sn": 0.05}, "PBEsol on the mesh": {"Fe": 2.25, "Si": 0.69, "Sn": 0.06}}, "isotopes": {"¹¹⁹Sn": {"I": "1/2", "γ/2π_MHz/T": -15.966, "natural_abundance_percent": 8.59, "tests_on_radicals": {"with s-like spin": {"all_electron_a_in_HSE06_MHz": -4108, "VASP's_error_percent": {"HSE06": -2, "r²SCAN": -3, "PBEsol": 4}}, "with pure p spin": {"all_electron_a_in_HSE06_MHz": -1134, "VASP's_error_percent": {"HSE06": -9, "r²SCAN": -22, "PBEsol": 8}}, "VASP's_error_in_b_in_HSE06_percent": 0}}, "⁵⁷Fe": {"I": "1/2", "γ/2π_MHz/T": 1.379, "natural_abundance_percent": 2.119, "tests_on_radicals": {"with pure d spin": {"all_electron_a_in_HSE06_MHz": -40.0, "VASP's_error_percent": {"HSE06": -3, "r²SCAN": 23, "PBEsol": 2}}}}, "²⁹Si": {"I": "1/2", "γ/2π_MHz/T": -8.465, "natural_abundance_percent": 4.6832, "tests_on_radicals": {"with s-like spin": {"all_electron_a_in_HSE06_MHz": -416, "VASP's_error_percent": {"HSE06": 1, "r²SCAN": -5, "PBEsol": 2}}, "with pure p spin": {"all_electron_a_in_HSE06_MHz": -145, "VASP's_error_percent": {"HSE06": 3, "r²SCAN": -15, "PBEsol": 8}}, "VASP's_error_in_b_in_HSE06_percent": -1}}}, "about_the_shells": "No symmetry was imposed on the runs. The approximate point group has those of the crystal's operations that keep the nearby atoms within 0.07 Å (0.2 Å in a flexible network, if its bonds match), and the main spins and their couplings within 15%, in HSE06 or on a mesh if one was run. Spins and tensors are averaged over it, since the supercell and its k-point often have less symmetry than the defect. Where they split like nuclei by more than that, the group found is too low. A shell is the nuclei of one element that lie about as far from the defect's middle and whose principal values match within about 5% of the largest, by symmetry or by chance. Its values are their mean, and its place, neighbours and axis are those of one of them. Only the defect's own atoms, those with the most spin and the most strongly coupled are given, and none that lies nearly as close to the defect's image in the next cell. The values are for one frozen structure, whose spin can be gathered on fewer atoms than ESR finds. A real centre that hops or tunnels between like distortions shows their average, and one on another of the host's sites may differ.", "approximate_point_group": "C2v", "shells": [{"nucleus": "¹¹⁹Sn", "count": 1, "role": "the defect's own", "place_Å": "0.00 0.00 -1.38", "from_the_nearest_atom_with_the_most_spin_Å": 2.76, "neighbours": "4 Si at 2.53 to 2.61 Å and 1 Fe at 2.76 Å", "spin_on_each_atom": {"HSE06": 0.042, "DD-PBE0": 0.061, "r²SCAN": 0.06, "PBEsol": 0.051, "PBEsol on the mesh": 0.061}, "spin_in_its_sphere_in_HSE06": {"s": 0.003, "p": 0.028, "d": -0.002}, "isotropic_a_MHz": {"HSE06": -36.2, "r²SCAN": -37.1, "PBEsol": -12.1, "PBEsol on the mesh": -20.6}, "axial_b_MHz": {"HSE06": -23.7, "DD-PBE0": -30.6, "r²SCAN": -30.9, "PBEsol": -27.1, "PBEsol on the mesh": -29.7}, "principal_values_in_HSE06_MHz": [-83.6, -18.9, -6.05], "axis_of_b_in_HSE06": "0.71 -0.71 0.00"}, {"nucleus": "⁵⁷Fe", "count": 1, "role": "the defect's own and the one with the most spin in HSE06", "place_Å": "0.00 0.00 1.38", "neighbours": "9 Si at 2.42 to 2.79 Å and 1 Sn at 2.76 Å", "spin_on_each_atom": {"HSE06": 2.773, "DD-PBE0": 2.526, "r²SCAN": 2.572, "PBEsol": 2.139, "PBEsol on the mesh": 2.246}, "spin_in_its_sphere_in_HSE06": {"s": 0.017, "p": 0.016, "d": 2.705}, "isotropic_a_MHz": {"HSE06": -14.3, "DD-PBE0": -12.6, "r²SCAN": -9.65, "PBEsol": -10.7, "PBEsol on the mesh": -10.8}, "core's_part_of_a_in_HSE06_MHz": -30.0, "axial_b_MHz": {"HSE06": -2.29, "DD-PBE0": -2.21, "r²SCAN": -1.84, "PBEsol": -1.08, "PBEsol on the mesh": -1.78}, "principal_values_in_HSE06_MHz": [-18.9, -13.2, -10.9], "axis_of_b_in_HSE06": "0.71 0.71 0.00"}, {"nucleus": "²⁹Si", "count": 4, "place_Å": "-2.78 0.01 1.42", "from_the_nearest_atom_with_the_most_spin_Å": 2.77, "neighbours": "4 Si at 2.34 to 2.41 Å and 1 Fe at 2.77 Å", "spin_on_each_atom": {"HSE06": -0.009, "DD-PBE0": -0.003, "r²SCAN": -0.009, "PBEsol": 0.003, "PBEsol on the mesh": 0.006}, "spin_in_its_sphere_in_HSE06": {"s": 0.001, "p": -0.005, "d": 0.002}, "isotropic_a_MHz": {"HSE06": -5.09, "DD-PBE0": -5.11, "r²SCAN": -4.54, "PBEsol": -4.46, "PBEsol on the mesh": -5.61}, "axial_b_MHz": {"HSE06": -0.33, "DD-PBE0": -0.45, "r²SCAN": -0.4, "PBEsol": -0.64, "PBEsol on the mesh": -0.54}, "principal_values_in_HSE06_MHz": [-5.76, -5.03, -4.48]}, {"nucleus": "²⁹Si", "count": 1, "place_Å": "0.00 0.00 4.17", "from_the_nearest_atom_with_the_most_spin_Å": 2.79, "neighbours": "4 Si at 2.35 to 2.39 Å and 1 Fe at 2.79 Å", "spin_on_each_atom": {"HSE06": -0.02, "DD-PBE0": -0.014, "r²SCAN": -0.021, "PBEsol": -0.006, "PBEsol on the mesh": -0.006}, "spin_in_its_sphere_in_HSE06": {"s": 0.001, "p": -0.012, "d": 0.002}, "isotropic_a_MHz": {"HSE06": -3.52, "DD-PBE0": -4.27, "r²SCAN": -3.06, "PBEsol": -4.2, "PBEsol on the mesh": -4.81}, "axial_b_MHz": {"HSE06": 0.78, "DD-PBE0": 0.82, "r²SCAN": 0.96, "PBEsol": 0.81, "PBEsol on the mesh": 0.77}, "principal_values_in_HSE06_MHz": [-4.63, -3.96, -1.96], "axis_of_b_in_HSE06": "0.71 0.71 0.00"}, {"nucleus": "²⁹Si", "count": 4, "place_Å": "-4.11 1.37 2.79", "from_the_nearest_atom_with_the_most_spin_Å": 4.55, "neighbours": "4 Si at 2.34 to 2.36 Å", "spin_on_each_atom": {"HSE06": 0.006, "DD-PBE0": 0.009, "r²SCAN": 0.009, "PBEsol": 0.013, "PBEsol on the mesh": 0.012}, "spin_in_its_sphere_in_HSE06": {"s": 0.001, "p": 0.003}, "isotropic_a_MHz": {"HSE06": -3.09, "DD-PBE0": -3.33, "r²SCAN": -3.7, "PBEsol": -3.37, "PBEsol on the mesh": -4.18}, "axial_b_MHz": {"HSE06": -0.43, "DD-PBE0": -0.56, "r²SCAN": -0.55, "PBEsol": -0.74, "PBEsol on the mesh": -0.62}, "principal_values_in_HSE06_MHz": [-3.94, -2.72, -2.61], "axis_of_b_in_HSE06": "0.69 -0.49 -0.53"}, {"nucleus": "²⁹Si", "count": 2, "place_Å": "1.38 -1.38 5.49", "from_the_nearest_atom_with_the_most_spin_Å": 4.55, "neighbours": "4 Si at 2.35 to 2.36 Å", "spin_on_each_atom": {"HSE06": 0.005, "DD-PBE0": 0.006, "r²SCAN": 0.005, "PBEsol": 0.006, "PBEsol on the mesh": 0.007}, "spin_in_its_sphere_in_HSE06": {"s": 0.001, "p": 0.003}, "isotropic_a_MHz": {"HSE06": -2.88, "DD-PBE0": -3.17, "r²SCAN": -3.44, "PBEsol": -3.04, "PBEsol on the mesh": -3.72}, "axial_b_MHz": {"HSE06": -0.35, "DD-PBE0": -0.4, "r²SCAN": -0.38, "PBEsol": -0.39, "PBEsol on the mesh": -0.42}, "principal_values_in_HSE06_MHz": [-3.6, -2.58, -2.48], "axis_of_b_in_HSE06": "0.47 -0.47 0.75"}, {"nucleus": "²⁹Si", "count": 2, "place_Å": "-2.77 2.78 -1.38", "from_the_nearest_atom_with_the_most_spin_Å": 4.8, "neighbours": "4 Si at 2.33 to 2.36 Å", "spin_on_each_atom": {"HSE06": 0.008, "DD-PBE0": 0.017, "r²SCAN": 0.017, "PBEsol": 0.022, "PBEsol on the mesh": 0.022}, "spin_in_its_sphere_in_HSE06": {"s": 0.001, "p": 0.004, "d": 0.001}, "isotropic_a_MHz": {"HSE06": -2.06, "DD-PBE0": -1.71, "r²SCAN": -2.5, "PBEsol": 0.22, "PBEsol on the mesh": -1.77}, "axial_b_MHz": {"HSE06": -0.56, "DD-PBE0": -0.97, "r²SCAN": -1.02, "PBEsol": -1.11, "PBEsol on the mesh": -1.1}, "principal_values_in_HSE06_MHz": [-3.19, -1.56, -1.43], "axis_of_b_in_HSE06": "0.54 -0.54 0.64"}, {"nucleus": "²⁹Si", "count": 2, "place_Å": "-2.75 -2.75 4.14", "from_the_nearest_atom_with_the_most_spin_Å": 4.77, "neighbours": "4 Si at 2.35 to 2.36 Å", "spin_on_each_atom": {"HSE06": -0.001, "DD-PBE0": 0.001, "r²SCAN": 0.0, "PBEsol": 0.005, "PBEsol on the mesh": 0.004}, "spin_in_its_sphere_in_HSE06": {"s": -0.001, "p": -0.002, "d": 0.001}, "isotropic_a_MHz": {"HSE06": 2.68, "DD-PBE0": 2.63, "r²SCAN": 2.82, "PBEsol": 2.58, "PBEsol on the mesh": 2.33}, "axial_b_MHz": {"HSE06": -0.07, "DD-PBE0": -0.12, "r²SCAN": -0.12, "PBEsol": -0.2, "PBEsol on the mesh": -0.14}, "principal_values_in_HSE06_MHz": [2.79, 2.72, 2.54], "axis_of_b_in_HSE06": "0.60 0.60 -0.52"}], "agreement_between_methods": {"about": "Each is against HSE06. The overlap is 1 − Σ|s − s′|/Σ(|s| + |s′|) over all atoms, and is 1 where their spins are the same. The counts and the mean are over the shells above that have a principal value of 5 MHz or more in HSE06, and the mean is of the changes' sizes, in the principal value whose axis lies nearest to that of HSE06's largest.", "DD-PBE0": {"overlap_of_the_atoms'_spins": 0.92, "shells_with_the_same_sign_of_a": "3 of 3", "same_strongest_shell": true, "mean_change_in_the_largest_principal_value_percent": 5}, "r²SCAN": {"overlap_of_the_atoms'_spins": 0.93, "shells_with_the_same_sign_of_a": "3 of 3", "same_strongest_shell": true, "mean_change_in_the_largest_principal_value_percent": 18}, "PBEsol": {"overlap_of_the_atoms'_spins": 0.79, "shells_with_the_same_sign_of_a": "3 of 3", "same_strongest_shell": true, "mean_change_in_the_largest_principal_value_percent": 18}}, "host_crystal": {"space_group": "Fd-3m", "primitive_cell_Å": ["0.0000 2.7221 -2.7221", "-2.7221 -2.7221 0.0000", "0.0000 2.7221 2.7221"], "supercell_matrix": [[-3, -6, -3], [-3, 0, 3], [-3, 0, -3]], "nearest_image_Å": 16.3}, "run_times": ["a rough start in PBEsol or PBEsol+U, an HSE06 relaxation, and the couplings in HSE06 and then in the three other methods, and in PBEsol on a mesh, in VASP (217 atoms): 8,001 s on 32 vCPUs (AMD EPYC)."]}